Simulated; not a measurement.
{"formula": "Cu7Au3Ga4", "space_group": "C2/m", "property": "electric field gradients and quadrupole couplings", "method": {"name": "r²SCAN", "program": "dft", "known_error": "These runs use's own PAW data, which differ from the ground state's."}, "notes": ["The gradients are for atoms at rest. Vzz is the tensor's principal value of largest size. A coupling is the size of eQVzz/h, for the isotope's tabulated quadrupole moment Q (Stone, IAEA, INDC(NDS)-0833, 2021). A site's number counts its element's sites in the structure's order.", "Spin–orbit coupling is left out, which can move the gradients at and beside Au. In our tests it moved some heavy elements' by next to nothing, and Bi's in Bi₂Se₃ by over half."], "caution": "Some of these results are doubtful; see the notes after them.", "values": {"sites": {"Cu1": {"Vzz_1e21_V_per_m2": 3.47, "asymmetry": 0.02, "isotope": "63Cu", "quadrupole_coupling_size_MHz": 18.5, "highest_NQR_line_MHz": 9.23}, "Cu2": {"Vzz_1e21_V_per_m2": 3.91, "asymmetry": 0.05, "isotope": "63Cu", "quadrupole_coupling_size_MHz": 20.8, "highest_NQR_line_MHz": 10.4}, "Cu3": {"Vzz_1e21_V_per_m2": 1.16, "asymmetry": 0.74, "isotope": "63Cu", "quadrupole_coupling_size_MHz": 6.15, "highest_NQR_line_MHz": 3.34}, "Cu4": {"Vzz_1e21_V_per_m2": 2.37, "asymmetry": 0.58, "isotope": "63Cu", "quadrupole_coupling_size_MHz": 12.6, "highest_NQR_line_MHz": 6.64}, "Au1": {"Vzz_1e21_V_per_m2": -10.1, "asymmetry": 0.41, "Vzz_axis": "at 42° to its shortest bond (to Ga)", "isotope": "197Au", "quadrupole_coupling_size_MHz": 134, "highest_NQR_line_MHz": 69.0}, "Au2": {"Vzz_1e21_V_per_m2": 7.24, "asymmetry": 0.98, "isotope": "197Au", "quadrupole_coupling_size_MHz": 95.8, "highest_NQR_line_MHz": 55.0}, "Ga1": {"Vzz_1e21_V_per_m2": -4.05, "asymmetry": 0.53, "isotope": "69Ga", "quadrupole_coupling_size_MHz": 16.7, "highest_NQR_line_MHz": 8.75}, "Ga2": {"Vzz_1e21_V_per_m2": 8.26, "asymmetry": 0.78, "isotope": "69Ga", "quadrupole_coupling_size_MHz": 34.1, "highest_NQR_line_MHz": 18.7}}}, "structure": {"cell": {"a": 12.295, "b": 4.071, "c": 9.821, "beta": 127.1}, "sites": [["Cu", "2a", 0, 0, 0], ["Cu", "4i", 0.1819, 0, 0.9234], ["Cu", "4i", 0.3412, 0, 0.5068], ["Cu", "4i", 0.4418, 0, 0.0877], ["Au", "2c", 0, 0, 0.5], ["Au", "4i", 0.2927, 0, 0.7416], ["Ga", "4i", 0.0754, 0, 0.2945], ["Ga", "4i", 0.3509, 0, 0.2558]], "relaxed_in": "r²SCAN", "starting_structure": "a calculated one from the Alexandria database"}, "ground_state": {"method": "r²SCAN", "program": "dft", "energy_above_hull_meV_per_atom": 58, "magnetic_order": "none"}, "notes_on_the_results": {"notes": ["By Löwdin's projections in the DFT code, Au1's d orbitals hold 9.62 electrons, and dxy + dx²−y² − (dxz + dyz)/2 − dz² is 0.00, with z along the axis of Vzz; Au2's d orbitals hold 9.65 electrons, and dxy + dx²−y² − (dxz + dyz)/2 − dz² is +0.03, with z along the axis of Vzz. These counts move charge from anions to cations, so they compare only between sites with like neighbours, and to about 0.03 electron. A positive imbalance makes Vzz more positive, but uneven p orbitals, which aren't counted, often outweigh it.", "The gradient at Au1 and Au2 is less sure than the known error says. Those of linear gold(I) were 11 to 38% too small, and those of square-planar gold(III) up to 1.9 mm/s off, most of all where the measured one is near zero.", "At Cu1, Cu2, Cu3, Cu4, Ga1 and Ga2, a coarser mesh of k-points may change the gradient by up to a quarter, or by 0.04 × 10²¹ V/m² where it is small.", "Where the asymmetry is near 1, Vzz's sign and axis say little."]}, "run_times": {"this_property": ["r²SCAN single point with electric field gradients (14 atoms, 960 k-points): 29 s on 16 vCPUs (Intel Xeon).", "r²SCAN single point with electric field gradients on a coarser k-mesh as a check (14 atoms, 450 k-points): 51 s on 4 vCPUs (Intel Xeon).", "r²SCAN single point (14 atoms, 450 k-points): 78 s on 16 vCPUs (Intel Xeon).", "Together these used 32 vCPU-minutes."]}}